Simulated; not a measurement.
{"formula": "Ca3Zn7Ga4", "space_group": "C2/m", "property": "orbital make-up of the electronic states", "method": {"name": "r²SCAN, with Löwdin's projections of the states", "program": "our DFT code", "known_error": "In our tests on 61 crystals, our DFT code and VASP agreed within 0.05 eV on a centre and 1 point on a share nine times in ten, but another choice of orbitals often changes a share by 10 to 60% of itself, and typically moves a centre by 0.1 eV, or by 0.3 for an early metal's d and 0.7 for a metal's p."}, "notes": ["Our DFT code projects the states on free atoms' orbitals, made orthogonal by Löwdin's method, and our own script averages over energy, so counts and shares are approximate.", "A shell's centre is the mean energy of the middle 80% of its filled states, over all its element's atoms, and its marks are the means around their 10% and 90% points. Its count includes its share of the bonds, so a formally empty shell has one too.", "In our tests against measurement (in arXiv:1505.05245 and arXiv:2007.11150), r²SCAN put the d states of Zn and Cd 1.6 to 3.2 eV too high.", "Energies are from the Fermi level, and states are counted down to −17 eV. A shell may have gaps between its marks, so its centre is a mean and needn't be a level. Weight in a distant band can pull a mark far out, and the centre too.", "Densities of states are of both spins, and are converged to about 5%, except beside narrow peaks and in dips. Those at the Fermi level are averaged over about 0.1 eV, so beside a steep edge they take in its tail.", "The rest of the states lies in shells that aren't named, such as most elements' outer s, or in no orbital, as between the atoms. Most metals' empty p shells aren't projected on, so their neighbours' counts and shares take in part of that weight.", "The empty d shell of Ca is projected on for the shares, and not for the counts.", "The d shell of Ca is wide enough to take in part of the neighbours' states, so its weight at the Fermi level can be too high."], "values": {"filled_shells": {"Zn 3d": {"electrons_per_atom": 10.0, "centre_eV": -7.53, "lower_mark_eV": -7.9, "upper_mark_eV": -7.2}, "Ga 4s": {"electrons_per_atom": 1.6, "centre_eV": -6.36, "lower_mark_eV": -8.9, "upper_mark_eV": -2.3}, "Ga 4p": {"electrons_per_atom": 3.4, "centre_eV": -2.48, "lower_mark_eV": -6.5, "upper_mark_eV": -0.5}}, "states_at_the_fermi_level_per_eV_per_atom": 0.31, "mean_states_per_eV_per_atom_in_ranges_from_the_fermi_level": {"−1.5 to 0 eV": 0.41, "−0.3 to 0 eV": 0.34, "0 to 0.3 eV": 0.28, "0 to 1.5 eV": 0.29}, "shares_at_the_fermi_level_percent": {"Ga 4p": 42, "Ca 3d": 28, "Ga 4s": 3, "Zn 3d": 2, "the rest": 25}, "states_at_the_fermi_level_per_eV_per_atom_of_its_element": {"Ca 3d": 0.4, "Zn 3d": 0.01, "Ga 4s": 0.033, "Ga 4p": 0.46}}, "structure": {"cell": {"a": 15.812, "b": 4.261, "c": 9.548, "beta": 127.07}, "sites": [["Ca", "2a", 0, 0, 0], ["Ca", "4i", 0.2996, 0, 0.2997], ["Zn", "2c", 0, 0, 0.5], ["Zn", "4i", 0.1355, 0, 0.8577], ["Zn", "4i", 0.3382, 0, 0.6989], ["Zn", "4i", 0.4985, 0, 0.3045], ["Ga", "4i", 0.1345, 0, 0.4149], ["Ga", "4i", 0.3369, 0, 0.9732]], "relaxed_in": "r²SCAN", "starting_structure": "a calculated one from the Alexandria database"}, "ground_state": {"method": "r²SCAN", "program": "our DFT code", "energy_above_hull_meV_per_atom": 30, "magnetic_order": "none"}, "notes_on_the_results": {"notes": ["Within 1.5 eV of the Fermi level the density of states, per eV and atom and averaged over about 0.1 eV, is highest (0.47) at −0.85 eV. Within 1.5 eV of the Fermi level it is lowest (0.26) at +0.50 eV."]}, "run_times": {"this_property": ["Our DFT code, r²SCAN single point with density of states, 2 runs (14 atoms, 9×9×9 k-mesh, 17×17×17 k-mesh for the density of states): 4.8 to 5.2 min each on 16 vCPUs (AMD EPYC).", "Of these, the runs added for the analysis of the shells (methods run: r²SCAN) used 83 vCPU-minutes.", "Of these, the runs added for the analysis of the Fermi level (methods run: r²SCAN) used 76 vCPU-minutes.", "A calculation may also rest on runs that weren't added for it."]}}